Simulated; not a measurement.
{"formula": "Zr2NiPt", "space_group": "P2_1/m", "property": "plasma frequency and Fermi velocity", "method": {"name": "r²SCAN", "program": "The DFT code and BoltzTraP2 26.3.1", "known_error": "In our tests on 28 metals, its plasma frequencies missed the measured ones by 13% in the median and were mostly too high, most of all in the magnets Fe and FeSn, at 1.7 and 2.6 times the measured."}, "notes": ["BoltzTraP2 interpolated the bands from 2852 irreducible k-points. The sums over the Fermi surface are at 300 K, without spin–orbit coupling. The plasma frequency is Drude's, unscreened. All electrons are taken to have one mean free path λ, which isn't calculated. Correlations that make electrons heavier are left out."], "values": {"plasma_frequency_eV": 3.39, "rms_fermi_velocity_1e5_m_per_s": 4.2, "resistivity_times_mean_free_path_1e-16_ohm_m2": 19.1, "lowest_plasma_frequency_eV": 3.11, "highest_plasma_frequency_eV": 3.86, "resistivity_times_mean_free_path_along_best_axis_1e-16_ohm_m2": 15.0, "resistivity_times_mean_free_path_along_worst_axis_1e-16_ohm_m2": 24.0}, "structure": {"cell": {"a": 5.394, "b": 4.161, "c": 6.737, "beta": 108.49}, "sites": [["Zr", "2e", 0.214, 0.25, 0.433], ["Zr", "2e", 0.223, 0.25, 0.9261], ["Ni", "2e", 0.6797, 0.25, 0.2977], ["Pt", "2e", 0.6712, 0.25, 0.7907]], "relaxed_in": "r²SCAN", "starting_structure": "a calculated one from the Alexandria database"}, "ground_state": {"method": "r²SCAN", "program": "dft", "energy_above_hull_meV_per_atom": 2, "magnetic_order": "none"}, "notes_on_the_results": {"notes": ["The plasma frequency is 3.86 eV at 2° from c, 3.16 at 2° from the normal to the bc plane and 3.11 along b, with a root mean square of 3.39. On their own k-mesh, these sums have 0.45 states per eV and atom at the Fermi level.", "The resistivity times λ is 15.0 × 10⁻¹⁶ Ω m² along c, 20.8 normal to the bc plane and 24.0 along b, with a harmonic mean of 19.1."]}, "run_times": {"this_property": ["r²SCAN single point with band energies, 9 runs (8 atoms, 300 k-points): from 10 s (bands at 151 k-points) to 22 s (bands at 1,048 k-points) on 16 vCPUs (AMD EPYC), summing to 2.3 min.", "BoltzTraP2, band interpolation and Boltzmann transport, 4 runs (8 atoms, 6 bands): from 4 s (151 irreducible k-points) to 47 s (2,852 irreducible k-points) on 4 vCPUs (AMD EPYC), summing to 64 s.", "Together these used 41 vCPU-minutes."]}}